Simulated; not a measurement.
{"subject": "SiGe with Bi on 1.56% of the Ge sites (3.7×10²⁰ cm⁻³)", "series": ["Dopants on 1.56% of the Ge sites of SiGe (3.7×10²⁰ cm⁻³)", "Bi on Ge in SiGe"], "host": {"name": "SiGe", "space_group": "F-43m", "conventional_vectors_ang": {"a": [5.547, 0.0, 0.0], "b": [0.0, 5.547, 0.0], "c": [0.0, 0.0, 5.547]}, "about": "Its lattice was relaxed beforehand in our DFT code, with r²SCAN. It's an ordered model of an alloy whose real crystals are usually disordered.", "conduction_edge_at": "0.83 of the way from Γ to X", "valence_edge_at": "Γ"}, "cell": {"about": "One neutral dopant in a periodic cell with the undoped lattice, so the dopants form an ordered array, all of them substitutional, with no pairs, clusters or compensating defects. It doesn't show whether so much can be dissolved, or how much of it would be active in a real sample. In particular, one neutral dopant can't form a negative DX centre by taking another's electron.", "formula": "Ge63Si64Bi", "nearest_dopants_apart_ang": 15.7, "vectors_ang": [[0.0, 11.094, 11.094], [11.094, 0.0, 11.094], [11.094, 11.094, 0.0]]}, "structure": {"method": "r²SCAN in VASP 6.6.1 (our patched build), on a k-mesh of 3×3×3, through Γ, with our own optimiser. PBEsol first relaxed 6 starts with no symmetry in a cell of 64 atoms: the dopant on its site, with its neighbours moved out or in, with a bond broken in either of two ways, and shaken. r²SCAN then relaxed the lowest few there, each with the symmetry that it nearly had, and the best once more with no symmetry and a bond stretched. The lowest, and up to three others that might be lower at this concentration, were then relaxed in this cell. A form with less symmetry is taken only if it's lower by about 0.03 eV. In r²SCAN, a dopant whose valence differs from the replaced atom's began with a moment, and unless one is given lost it, or was lower without it. A hybrid's own relaxation, which wasn't run, might trap a carrier that this leaves free.", "site": "Ge site, beside 4 Si", "point_group": "-43m", "keeps_the_site's_symmetry": true, "dopant's_move_ang": 0.0, "bonds_ang": ["Si 2.635", "Si 2.635", "Si 2.635", "Si 2.635"], "the_replaced_atom's_bonds_ang": ["Si 2.402", "Si 2.402", "Si 2.402", "Si 2.402"], "atoms_near_the_dopant_ang": ["Bi 0.000 0.000 0.000", "Si 1.521 -1.521 -1.521", "Si -1.521 1.521 -1.521", "Si -1.521 -1.521 1.521", "Si 1.521 1.521 1.521", "Ge 2.812 2.812 -0.014", "Ge -2.812 -2.812 -0.014", "Ge 2.812 -0.014 2.812", "Ge 0.014 -2.812 2.812", "Ge -2.812 -0.014 -2.812", "Ge 0.014 2.812 -2.812", "Ge -0.014 2.812 2.812", "Ge -2.812 0.014 2.812", "Ge -2.812 2.812 0.014", "Ge -0.014 -2.812 -2.812", "Ge 2.812 0.014 -2.812", "Ge 2.812 -2.812 0.014"]}, "lattice_strain": {"method": "r²SCAN in VASP 6.6.1 (our patched build): the doped cell's stress, less the undoped cell's and corrected for the plane waves' cutoff and the forces left on its atoms, over the host's stiffness. This is the strain that would free the cell, to first order, averaged over the dopant's orientations. It includes the free carriers' own effect. The bands below are at the undoped lattice, and the gap's further change is the undoped host's under this strain, in r²SCAN.", "known_error": "Against measured lattices, for 17 dopants in Si, Ge, diamond, GaAs, GaSb and two oxides, the median error in the strain over the dopants' density was 0.25 Å³, or 9%, with every sign right, which passed our check. In those oxides, Nb's in SrTiO₃ was 1% too large, and Sn's in In₂O₃ 37% too small. It has no layered host.", "mean_linear_strain_percent": 0.16, "linear_strain_over_the_dopants'_density_ang3": 4.37, "gap's_further_change_eV": 0.007}, "bands": {"method": "Each method is a self-consistent run in VASP 6.6.1 (our patched build) on the structure above, with a Gaussian smearing of 0.08 eV and no spin–orbit coupling. Our own script unfolds its orbitals by projecting them on the host's Bloch states. A doped cell's band edge is where most of the weight of the host's edge state has gone, so the dopant's own states may lie in the gap beyond it. Where the dopant splits degenerate states, an edge or valley is the mean of those that fold onto one k-point of the cell. Changes are from the same cell with no dopant, and an edge's own shift is against the mean potential at the cores of the host's atoms beyond the dopant's neighbours. A share on an atom is that of the weight within all the atoms' spheres. Carriers count as free where over half of their orbital (or 35%, if that gives a whole number of them) lies on the host's few states nearest the edge, or nearly all on its nearest dozen, and the edge itself holds some. Two filled orbitals that share one such state evenly count as one. The plane waves reach 330 eV, with the PAW files Bi_d_GW, Ge_GW and Si_GW. The undoped host's Fermi surface for that many carriers comes from fine k-meshes of its primitive cell, in the same method, at 0 K, and gives the rigid bands' values. The unfolded band's shift and slope at 2 pairs of k-points then give the values with the dopant, and those with the same carriers in a uniform background in its place. Those points lie away from the array's Bragg planes, on HSE06's surface for the nearest of 0.5, 1, 2 or 3 carriers in the cell. An ordered array also slows an orbital just by mixing in the host's states that it folds nearby, as a random alloy wouldn't. So the slope is divided by that which the same mixture of up to 14 of the nearest would have in the rigid bands. The Fermi level and the edges keep the array's repulsion between those states, except among nearly level ones, whose mean is taken. The optical mass is ne²/ε₀ωp², with ωp unscreened, so a measured plasma edge lies lower by about √ε∞. It has no enhancement by phonons. None of these functionals has the carriers' dynamical screening, which narrows a real doped crystal's gap, and only the hybrid has part of their exchange. The array folds host states near the conduction edge onto each other, and the dopant's self-consistent potential mixes them. The scattering potential is the root-mean-square matrix element between those that first become nearly level, about 0.04 eV from the edge and 0.57 Å⁻¹ apart, times the cell's volume. Where a second band is nearly level at the same wavevector, the mean includes the element with it too, which may be zero by symmetry. In the Born approximation the rate of scattering between them goes as its square. It isn't a mobility, and says nothing of scattering between other states. It's left out where the dopant mixes them strongly with further levels.", "known_error": "The masses missed our check against measured plasma energies: for 10 pairs of host and dopant, HSE06's median error was 32%, and the meta-GGAs' 19 to 34%. In HSE06, Mo in In₂O₃ got no mass, and counts as a miss. P in Ge was within 1%, Sn in In₂O₃ about 10% too light, C in GaAs 45% too heavy, and Nb in SrTiO₃ 65% too light. Two labs' masses for Al in ZnO themselves differ by a factor of 1.8. The rise of the absorption edge, or of the Fermi level over the valence edge, missed our check: for 10 donors in oxides and GaN, HSE06's was always above the measured one, by a median of 0.24 eV, or 82%, and the meta-GGAs' by 0.23 to 0.29 eV. It had the right order in 39 of the 41 pairs of one lab's samples that differ by over 0.05 eV. The gap's narrowing by carriers missed our check: for Si in β-Ga₂O₃ and Zn in GaAs, HSE06 gave only about 12% of that inferred from measurements, and the meta-GGAs about 5%. In our tests on F in ZnO and Al in Si, a cutoff of 620 eV with finer grids moved the meta-GGAs' change of gap, Fermi level and mass by at most 1%. For Al in 54 atoms of Si, a finer k-mesh moved HSE06's by 3%, 1% and under 1%. The array's shape matters. For 147 dopants in two shapes of cell, scaled to one concentration, r²SCAN's change of gap differed by a median of 0.012 eV (28% of it), and for one in ten by over 0.04 eV, or more than its own size. Between two shapes of cell, for 120 donors and acceptors in r²SCAN, the dopant's effect on the Fermi level differed by a median of 0.006 eV (2% of its depth), and for one in ten by over 0.04 eV (9%). Its effect on the mass differed by under 4% of the mass for nine in ten.", "HSE06, a screened hybrid": {"k_mesh": "2×2×2, through Γ", "spin": "It was run without spin.", "outcome": "Each dopant gives 1 free electron to the host's conduction band, or 3.7×10²⁰ cm⁻³.", "undoped_gap_eV": 1.092, "gap_change_eV": -0.042, "conduction_edge": {"shift_eV": -0.056, "weight_kept_percent": 95, "on_the_dopant_percent": 3.6}, "valence_edge": {"shift_eV": -0.015, "weight_kept_percent": 100, "on_the_dopant_percent": 1.1}, "next_valleys": [{"band": "conduction", "at": "L", "from_the_edge_when_undoped_eV": 0.427, "change_eV": 0.011}], "free_electrons": {"with_the_dopant": {"fermi_level_above_the_conduction_edge_eV": 0.133, "fermi_level_above_the_valence_edge_eV": 1.184, "optical_mass_in_electron_masses": 0.315, "unscreened_plasma_energy_eV": 1.27}, "undoped_in_a_uniform_background": {"gap_change_eV": -0.015, "fermi_level_above_the_conduction_edge_eV": 0.156, "optical_mass_in_electron_masses": 0.321, "unscreened_plasma_energy_eV": 1.25}, "undoped_with_rigid_bands": {"fermi_level_above_the_conduction_edge_eV": 0.155, "optical_mass_in_electron_masses": 0.323, "unscreened_plasma_energy_eV": 1.25, "states_at_the_fermi_level_per_eV_cm3": 3.6e+21}}, "band_at_the_fermi_surface": {"slope_over_the_undoped_band's": 1.03, "at_each_pair_of_k_points": [1.04, 1.02], "with_only_the_seven_nearest_put_down_to_the_array": 0.99, "with_the_array's_own_slowing": 0.82, "weight_kept_percent": 79, "on_the_dopant_percent": 6.5, "mostly_in_its_shell": "s", "on_the_replaced_atom_when_undoped_percent": 0.8}, "scattering_potential_for_electrons_eV_ang3": 34.0}, "r²SCAN, a meta-GGA": {"k_mesh": "5×5×5, through Γ", "spin": "It was run without spin.", "outcome": "Each dopant gives 1 free electron to the host's conduction band, or 3.7×10²⁰ cm⁻³.", "undoped_gap_eV": 0.774, "gap_change_eV": -0.028, "conduction_edge": {"shift_eV": -0.043, "weight_kept_percent": 95, "on_the_dopant_percent": 3.3}, "valence_edge": {"shift_eV": -0.015, "weight_kept_percent": 100, "on_the_dopant_percent": 1.1}, "next_valleys": [{"band": "conduction", "at": "L", "from_the_edge_when_undoped_eV": 0.421, "change_eV": -0.001}], "free_electrons": {"with_the_dopant": {"fermi_level_above_the_conduction_edge_eV": 0.13, "fermi_level_above_the_valence_edge_eV": 0.875, "optical_mass_in_electron_masses": 0.326, "unscreened_plasma_energy_eV": 1.24}, "undoped_in_a_uniform_background": {"gap_change_eV": -0.004, "fermi_level_above_the_conduction_edge_eV": 0.15, "optical_mass_in_electron_masses": 0.33, "unscreened_plasma_energy_eV": 1.24}, "undoped_with_rigid_bands": {"fermi_level_above_the_conduction_edge_eV": 0.15, "optical_mass_in_electron_masses": 0.33, "unscreened_plasma_energy_eV": 1.24, "states_at_the_fermi_level_per_eV_cm3": 3.7e+21}, "rigid_bands'_change_with_spin_orbit_coupling": {"fermi_level's_depth_eV": 0.0, "optical_mass_percent": 0}}, "band_at_the_fermi_surface": {"slope_over_the_undoped_band's": 1.01, "at_each_pair_of_k_points": [1.02, 1.01], "with_only_the_seven_nearest_put_down_to_the_array": 0.98, "with_the_array's_own_slowing": 0.83, "weight_kept_percent": 80, "on_the_dopant_percent": 6.0, "mostly_in_its_shell": "s", "on_the_replaced_atom_when_undoped_percent": 0.8}, "scattering_potential_for_electrons_eV_ang3": 30.0}, "TASK, a meta-GGA made for band gaps": {"k_mesh": "5×5×5, through Γ", "spin": "It was run without spin.", "outcome": "Each dopant gives 1 free electron to the host's conduction band, or 3.7×10²⁰ cm⁻³.", "undoped_gap_eV": 1.105, "gap_change_eV": -0.05, "conduction_edge": {"shift_eV": -0.065, "weight_kept_percent": 91, "on_the_dopant_percent": 4.4}, "valence_edge": {"shift_eV": -0.015, "weight_kept_percent": 100, "on_the_dopant_percent": 1.2}, "next_valleys": [{"band": "conduction", "at": "L", "from_the_edge_when_undoped_eV": 0.541, "change_eV": 0.026}], "free_electrons": {"with_the_dopant": {"fermi_level_above_the_conduction_edge_eV": 0.114, "fermi_level_above_the_valence_edge_eV": 1.169, "optical_mass_in_electron_masses": 0.309, "unscreened_plasma_energy_eV": 1.28}, "undoped_in_a_uniform_background": {"gap_change_eV": -0.013, "fermi_level_above_the_conduction_edge_eV": 0.148, "optical_mass_in_electron_masses": 0.32, "unscreened_plasma_energy_eV": 1.26}, "undoped_with_rigid_bands": {"fermi_level_above_the_conduction_edge_eV": 0.148, "optical_mass_in_electron_masses": 0.32, "unscreened_plasma_energy_eV": 1.26, "states_at_the_fermi_level_per_eV_cm3": 3.6e+21}}, "band_at_the_fermi_surface": {"slope_over_the_undoped_band's": 1.03, "at_each_pair_of_k_points": [1.06, 1.02], "with_only_the_seven_nearest_put_down_to_the_array": 0.99, "with_the_array's_own_slowing": 0.74, "weight_kept_percent": 67, "on_the_dopant_percent": 8.3, "mostly_in_its_shell": "s", "on_the_replaced_atom_when_undoped_percent": 0.8}, "scattering_potential_for_electrons_eV_ang3": 48.0, "notes": ["The mass with the dopant is rough, and may change much with the cell, since the band keeps only 67% of its weight at the sampled k-points."]}, "LAK, a meta-GGA made for gaps and bonding": {"k_mesh": "5×5×5, through Γ", "spin": "It was run without spin.", "outcome": "Each dopant gives 1 free electron to the host's conduction band, or 3.7×10²⁰ cm⁻³.", "undoped_gap_eV": 1.111, "gap_change_eV": -0.036, "conduction_edge": {"shift_eV": -0.05, "weight_kept_percent": 92, "on_the_dopant_percent": 4.3}, "valence_edge": {"shift_eV": -0.015, "weight_kept_percent": 100, "on_the_dopant_percent": 1.2}, "next_valleys": [{"band": "conduction", "at": "L", "from_the_edge_when_undoped_eV": 0.451, "change_eV": 0.0}], "free_electrons": {"with_the_dopant": {"fermi_level_above_the_conduction_edge_eV": 0.116, "fermi_level_above_the_valence_edge_eV": 1.191, "optical_mass_in_electron_masses": 0.329, "unscreened_plasma_energy_eV": 1.24}, "undoped_in_a_uniform_background": {"gap_change_eV": -0.001, "fermi_level_above_the_conduction_edge_eV": 0.145, "optical_mass_in_electron_masses": 0.335, "unscreened_plasma_energy_eV": 1.23}, "undoped_with_rigid_bands": {"fermi_level_above_the_conduction_edge_eV": 0.145, "optical_mass_in_electron_masses": 0.335, "unscreened_plasma_energy_eV": 1.23, "states_at_the_fermi_level_per_eV_cm3": 3.9e+21}}, "band_at_the_fermi_surface": {"slope_over_the_undoped_band's": 1.02, "at_each_pair_of_k_points": [1.04, 1.0], "with_only_the_seven_nearest_put_down_to_the_array": 0.96, "with_the_array's_own_slowing": 0.75, "weight_kept_percent": 70, "on_the_dopant_percent": 8.4, "mostly_in_its_shell": "s", "on_the_replaced_atom_when_undoped_percent": 0.8}, "scattering_potential_for_electrons_eV_ang3": 41.0}, "agreement": "The methods agree on the number of free carriers. At the undoped lattice the gap narrows in HSE06, r²SCAN, TASK and LAK. Against the rigid bands', the optical mass changes by no more than 8% in HSE06, r²SCAN, TASK and LAK."}, "run_times": ["PBEsol relaxation of a doped cell in VASP, 6 runs (64 atoms): 140 to 347 s each on 8 vCPUs (AMD EPYC, Intel Xeon).", "r²SCAN relaxation of a doped cell in VASP (64 atoms): 328 s on 16 vCPUs (AMD EPYC).", "r²SCAN relaxation of a doped cell in VASP, 2 runs (64 to 128 atoms): 974 to 1,310 s each on 32 vCPUs (AMD EPYC).", "r²SCAN bands of the doped cell in VASP (128 atoms): 1,349 s on 32 vCPUs (Intel Xeon).", "r²SCAN stress of the doped cell in VASP (128 atoms): 1,702 s on 32 vCPUs (AMD EPYC).", "r²SCAN stress of the undoped cell in VASP (128 atoms): 1,662 s on 32 vCPUs (AMD EPYC).", "r²SCAN bands of the undoped cell in VASP (128 atoms): 1,209 s on 32 vCPUs (AMD EPYC).", "r²SCAN bands of the undoped cell with carriers in a uniform background in VASP (128 atoms): 1,164 s on 32 vCPUs (AMD EPYC).", "TASK bands of the doped cell in VASP (128 atoms): 919 s on 32 vCPUs (Intel Xeon).", "TASK bands of the undoped cell in VASP (128 atoms): 1,168 s on 32 vCPUs (AMD EPYC).", "TASK bands of the undoped cell with carriers in a uniform background in VASP (128 atoms): 940 s on 32 vCPUs (AMD EPYC).", "LAK bands of the doped cell in VASP (128 atoms): 1,186 s on 32 vCPUs (AMD EPYC).", "LAK bands of the undoped cell in VASP (128 atoms): 1,206 s on 32 vCPUs (AMD EPYC).", "LAK bands of the undoped cell with carriers in a uniform background in VASP (128 atoms): 1,810 s on 32 vCPUs (AMD EPYC).", "HSE06 bands of the doped cell in VASP (128 atoms): 16,917 s on 32 vCPUs (AMD EPYC).", "HSE06 bands of the undoped cell in VASP (128 atoms): 9,021 s on 32 vCPUs (Intel Xeon).", "HSE06 bands of the undoped cell with carriers in a uniform background in VASP (128 atoms): 10,440 s on 32 vCPUs (AMD EPYC)."]}